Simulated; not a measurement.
{"formula": "AgIn2AsS2", "space_group": "I-4m2", "property": "lattice thermal conductivity", "of": {"temperature_K": 300}, "method": {"name": "the phonons' Boltzmann equation with three-phonon, four-phonon and isotope scattering, and wave-like tunnelling between branches, on forces from r²SCAN+rVV10", "program": "The DFT code, phono3py 4.13 and FourPhonon 1.3, with our own scripts for the force constants", "known_error": "In our test of r²SCAN near 300 K on 44 crystals that are bonded in three dimensions, it lay typically 13% above single crystals' measured values and 50% above polycrystals', and one in ten was off by a factor of 2."}, "notes": ["The crystal is taken as perfectly ordered, and any mixing of its elements on one kind of site, as in a solid solution, would usually lower the conductivity, and greatly if their masses differ widely.", "The conductivity is a mean over directions, for the perfect lattice as it is at 0 K, whether or not that survives to this temperature.", "The force constants were fitted to the forces in 156 randomly displaced supercells, without the long-range forces of Born charges, for which the crystal's gap in r²SCAN+rVV10 is too narrow.", "The strongest bonds set the cubic forces' share, which says little of a loosely held atom.", "The carriers' medians are weighted by the heat that each mode carries, and that of the free path needn't be the product of the other two. These medians follow whichever modes still carry the heat, so more scattering can raise them.", "The carriers' speed along a direction is only its part that way, and the figures that name no direction are of the mean.", "Branches are counted from the lowest at each wavevector.", "The phonons' mesh has 1,734 wavevectors, and a listed mode's share of the heat is that of all its equivalent wavevectors together. The modes nearest Γ also stand for the longer waves that the mesh misses, so their shares, and those of the lowest frequencies, depend on the mesh. The four-phonon rates are sampled at random, so the lifetime and share of a mode that is scattered mostly that way can be far off.", "Tunnelling between branches is in the conductivity, and is left out of the shares of the heat and of the medians.", "The grains' walls are taken to scatter every phonon. The values by axis within one grain have the bulk crystal's tunnelling.", "Wavevectors q are in the reciprocal axes of the conventional cell.", "The remaining notes are on the crystal's structure and ground state.", "r²SCAN+rVV10 puts Cu's and Ag's filled d levels too high, so such a compound's gap is typically 0.6 to 1.1 eV too narrow, and can close."], "caution": "Some of these results are doubtful; see the notes after them.", "structure": {"cell": {"a": 4.153, "c": 17.762}, "sites": [["Ag", "2a", 0, 0, 0], ["In", "4e", 0, 0, 0.3378], ["As", "2c", 0, 0.5, 0.25], ["S", "4f", 0, 0.5, 0.5826]], "relaxed_in": "r²SCAN+rVV10", "starting_structure": "a calculated one, made by putting other elements into a structure from the Materials Project or the Crystallography Open Database and relaxing it with the learned potential PET-OMat"}, "values": {"conductivity_W_per_m_K": 1.4, "conductivity_by_axis_W_per_m_K": {"a": 1.8, "b": 1.8, "c": 0.67}, "isotopically_pure_conductivity_W_per_m_K": 1.4, "conductivity_in_100_nm_grains_W_per_m_K": 1.1, "conductivity_by_axis_within_one_100_nm_grain_W_per_m_K": {"a": 1.5, "b": 1.5, "c": 0.46}, "frequency_below_which_heat_is_carried_in_100_nm_grains_cm-1": {"50%": 50, "90%": 122}, "percent_of_heat_by_the_lowest_three_branches_in_100_nm_grains": 37, "lattice_thermal_diffusivity_mm2_per_s": 0.93, "isochoric_heat_capacity_MJ_per_m3_K": 1.52, "heat_carriers": {"median_free_path_nm": 8.8, "median_speed_km_per_s": 1.5, "median_lifetime_ps": 6.6, "percent_of_heat_capacity_that_carries_half_the_heat": 3.0}, "heat_carriers_along_the_best_direction": {"median_speed_km_per_s": 1.1, "median_lifetime_ps": 6.1, "percent_of_heat_capacity_that_carries_half_the_heat": 2.4}, "heat_carriers_along_the_worst_direction": {"median_speed_km_per_s": 1.4, "median_lifetime_ps": 19, "percent_of_heat_capacity_that_carries_half_the_heat": 0.08}, "frequency_below_which_heat_is_carried_cm-1": {"50%": 46, "90%": 113}, "percent_of_heat_by_frequency_cm-1": {"0 to 20": 21, "20 to 40": 20, "40 to 60": 31, "60 to 80": 9, "80 to 100": 5, "100 to 120": 5, "120 to 140": 3, "140 to 160": 2, "over 160": 4}, "percent_of_heat_by_branch": {"1": 15, "2": 19, "3": 12, "4": 13, "5": 11, "6": 6, "7 to 18": 24}, "modes_that_carry_the_most_heat": [{"branch": 1, "at": "q = (1/17, 0, 0)", "equivalent_wavevectors": 4, "frequency_cm-1": 6, "speed_km_per_s": 1.4, "lifetime_ps": 300, "percent_of_heat": 4.2}, {"branch": 2, "at": "q = (1/17, 0, 0)", "equivalent_wavevectors": 4, "frequency_cm-1": 9, "speed_km_per_s": 2.0, "lifetime_ps": 120, "percent_of_heat": 3.6}, {"branch": 3, "at": "q = (1/17, 0, 0)", "equivalent_wavevectors": 4, "frequency_cm-1": 20, "speed_km_per_s": 4.0, "lifetime_ps": 18, "percent_of_heat": 2.1}, {"branch": 2, "at": "q = (1/17, 0, 1/3)", "equivalent_wavevectors": 8, "frequency_cm-1": 13, "speed_km_per_s": 1.5, "lifetime_ps": 52, "percent_of_heat": 2.0}, {"branch": 1, "at": "q = (1/17, 0, 1/3)", "equivalent_wavevectors": 8, "frequency_cm-1": 12, "speed_km_per_s": 1.5, "lifetime_ps": 51, "percent_of_heat": 2.0}, {"branch": 3, "at": "q = (0, 0, 1/3)", "equivalent_wavevectors": 2, "frequency_cm-1": 24, "speed_km_per_s": 3.7, "lifetime_ps": 22, "percent_of_heat": 1.6}, {"branch": 2, "at": "q = (2/17, 1/17, 0)", "equivalent_wavevectors": 8, "frequency_cm-1": 21, "speed_km_per_s": 1.9, "lifetime_ps": 28, "percent_of_heat": 1.2}, {"branch": 2, "at": "q = (1/17, 1/17, 0)", "equivalent_wavevectors": 4, "frequency_cm-1": 14, "speed_km_per_s": 2.0, "lifetime_ps": 42, "percent_of_heat": 1.1}], "heat_capacity_weighted_anharmonic_linewidth_percent_of_frequency": 3.2, "that_linewidth_without_four_phonon_scattering_percent": 2.0, "cubic_forces_at_classical_thermal_displacements_percent_of_harmonic": 22, "four_phonon_percent_of_heat_carrying_phonons_scattering": 37, "tunnelling_percent_of_conductivity": 7}, "ground_state": {"method": "r²SCAN+rVV10", "program": "dft", "energy_above_hull_meV_per_atom": 54, "magnetic_order": "none"}, "notes_on_the_results": {"notes": ["The conductivity would be 69% higher without four-phonon scattering, and 2% lower in the relaxation-time approximation.", "Our own correction for the longest sound waves, which phono3py's mesh samples poorly, gives 8% of the conductivity.", "Tunnelling isn't calculated again for the mean values without four-phonon scattering, with one isotope of each element and in grains, but is held at 0.09 W/(m K).", "By the fitted force constants, the lowest optical mode at Γ is 34 cm⁻¹, moving the atoms mostly perpendicular to c, with 64% of its kinetic energy on Ag and 20% on In; and the lowest mode of the waves that double the cell, at the zone-boundary point q = (0, 0, 1), is 24 cm⁻¹, moving the atoms mostly perpendicular to c, with 47% of its kinetic energy on Ag, 31% on In, 11% on As and 11% on S. Under 40 cm⁻¹ the fit can be off by tens of cm⁻¹, and can hide a weak instability.", "The fitted force constants give no imaginary phonon.", "Its harmonic spectrum, by frozen waves, leaves it unsettled whether any mode is imaginary."]}, "run_times": {"this_property": ["Drawing of randomly displaced supercells: 1 s on 4 vCPUs (AMD EPYC).", "r²SCAN+rVV10 single point, 160 runs: from 10 s (18 atoms, 36 k-points) to 49 s (30 atoms, 4×4×4 k-mesh) on 16 vCPUs (AMD EPYC), summing to 55 min.", "phono3py and FourPhonon, phonon Boltzmann transport with three-phonon scattering and randomly sampled four-phonon processes, after a fit of force constants to given forces (6 atoms, 1,734 three-phonon q-points): 3.3 min on 16 vCPUs (AMD EPYC).", "Together these used 16 vCPU-hours."]}}